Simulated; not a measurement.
{"material": "amorphous SiO₂/largely crystalline HfO₂ with an oxide layer of 75% Tl and 25% Sc", "family": "dipole layers between amorphous silica and largely crystalline hafnia", "design": {"dopant": "Sc", "codopant": "Tl", "share": 75}, "added_cations_1e14_per_cm2": {"Sc": 1.81, "Tl": 5.44}, "method": "Learned potentials made this structure. NEP89 quenched the two films, and PET-MAD relaxed them, and then, with every mass set to 25 u, melted the middle of the stack at 5000 K, held it at 3200 K for 4.5 ps, cooled it to 1400 K in 9 ps and then to 100 K, and relaxed it. r²SCAN at 500 eV (PAW, Γ point, dipole correction) then relaxed it for up to 12 steps, towards 0.12 eV/Å. Atoms tagged 0 stayed where the potentials put them, and those tagged 2 moved as one body. The undoped stacks' and crystalline oxides' values were calculated beforehand in the DFT code, with the same PAW files. A threshold shift is the vacuum step of a blank, which is the same stack with a layer of HfO₂, less this stack's.", "check_against_measurements": "This method missed its check: for six elements, differences between mean shifts were 0.32 V off, where 0.25 was allowed and predicting no change gives 0.44. That supports a large change's direction, and not its size. The other quantities are unchecked. Measured with Sc alone, in other stacks: −0.05 V for a whole film of its oxide, with fixed charge taken out (Adachi et al., ECS Transactions 11(4), 157, 2007). No measured shift was compared for Tl.", "limits": "There is no silicon channel, gate metal or fixed charge, and the layer was put at the interface by hand. The potentials have no explicit long-range electrostatics. PET-MAD's energies favour large dipoles more than r²SCAN's do, so it probably exaggerates differences between layers. The slab's free faces can set its gap. The melt's height is fixed by an assumed volume for each oxide, which the added thickness mostly repeats.", "note": "This is one small glass. Its step scatters from glass to glass by 0.6 to 1.2 V, depending on the layer, so only the mean of many is a prediction. A state's shares are as the DFT code divides it among the atoms, and another division would give other shares.", "zero_of_the_shifts": "The blank only adds HfO₂ to HfO₂, which should shift nothing, yet its vacuum step lies 0.26 ± 0.05 V from that of the stack with no layer, for an unknown cause. So the zero of these shifts is unsure by about that much, and those from the blank were mostly more negative than the measured ones.", "threshold_shift_of_all_cells_V": {"mean": -1.043, "standard_error": 0.072, "cells": 125, "mean_from_the_stack_with_no_layer": -0.776}, "r2SCAN": {"vacuum_step_hafnia_less_silica_eV": 0.856, "slab_gap_eV": 3.604, "highest_filled_state_shares": {"Si": 0.0, "O": 0.82, "Hf": 0.04, "Tl": 0.13, "Sc": 0.0}, "lowest_empty_state_shares": {"Si": 0.04, "O": 0.33, "Hf": 0.02, "Tl": 0.61, "Sc": 0.01}, "threshold_shift_V": -1.252, "largest_force_left_eV_per_angstrom": 0.103, "dopants": {"Sc": {"effective_coordination_number": 4.52, "oxygen_bond_angstrom": 2.061, "share_of_its_oxygens_on_Si": 0.6, "share_of_its_oxygens_on_Hf": 0.4}, "Tl": {"effective_coordination_number": 5.03, "oxygen_bond_angstrom": 2.79, "share_of_its_oxygens_on_Si": 0.77, "share_of_its_oxygens_on_Hf": 0.54}}, "Si_O_Si_bridges": 40, "oxygens_on_one_Si": 16, "O_O_bonds": 0}, "structure_from_the_learned_potentials": {"cell_angstrom": [10.5, 10.5, 30.0], "elements": "Si O O Si Si Si Si O O Si Si O Si O O O O O O Si O O Si O O O O Si O Si O Si O O O O O O Si O O O Si O Si O Si Si O Si O Si Si O O Si O O O O O O O Si O Si O O O O O O O O O O Hf O O O O O O Hf Hf O Hf Hf Hf Hf O Hf O O Hf Hf Hf O O O O O O Hf Hf O O O O O O O Hf O O Hf O O O O O Hf O Hf O O O O O O O Hf O Hf O Hf Hf O O O Hf O Hf Hf O Tl Tl O O O Tl O Sc O Sc Tl Tl Tl", "tags": "11100111110010101000110110011010100010101011100001110010100110110111010111121121121111111211121121112122112111212211122121112212122112112111221111111111111111", "positions_angstrom": [[8.098, 0.688, 13.114], [4.65, 5.513, 10.153], [1.884, 6.818, 10.094], [3.596, 3.694, 6.605], [5.059, 10.08, 8.425], [8.854, 5.158, 11.757], [1.756, 8.031, 16.619], [9.252, 10.246, 12.352], [6.74, 0.894, 12.233], [0.365, 6.748, 10.455], [6.963, 6.134, 8.193], [6.933, 4.547, 8.483], [9.283, 9.486, 10.888], [4.485, 0.013, 5.215], [3.901, 5.343, 16.136], [4.47, 0.942, 7.729], [2.88, 5.888, 12.533], [0.477, 1.61, 7.872], [4.698, 9.013, 7.277], [1.615, 8.083, 7.064], [1.65, 6.696, 15.639], [10.031, 6.004, 9.307], [4.222, 6.594, 6.558], [8.822, 4.668, 13.3], [2.028, 1.182, 10.367], [10.227, 4.294, 7.214], [6.672, 10.283, 8.592], [3.143, 10.495, 10.92], [1.943, 4.425, 14.449], [5.058, 1.201, 6.212], [8.494, 3.976, 10.623], [3.952, 9.093, 5.814], [9.808, 10.447, 9.68], [4.401, 7.62, 5.277], [2.312, 8.982, 5.855], [0.42, 6.954, 6.992], [6.324, 2.959, 17.348], [8.428, 6.353, 7.49], [4.649, 4.049, 9.603], [5.656, 6.439, 7.301], [10.372, 5.751, 11.681], [4.059, 3.789, 8.153], [2.61, 4.337, 12.952], [3.695, 3.053, 10.489], [7.51, 3.391, 9.462], [4.502, 2.638, 5.761], [7.608, 0.792, 7.693], [0.862, 3.185, 7.689], [8.03, 2.126, 8.564], [6.927, 7.557, 10.912], [10.263, 8.202, 10.877], [2.056, 2.853, 10.416], [9.959, 5.845, 7.731], [2.048, 3.235, 6.589], [7.768, 8.937, 10.864], [10.395, 0.1, 8.126], [6.852, 7.161, 9.373], [1.39, 3.783, 9.116], [3.802, 5.15, 5.957], [4.224, 9.957, 9.787], [3.955, 0.818, 12.065], [8.996, 0.065, 7.264], [8.905, 2.104, 13.212], [2.319, 5.217, 15.866], [0.916, 9.347, 7.865], [8.039, 3.34, 13.812], [6.006, 3.083, 10.15], [5.478, 7.748, 11.539], [6.688, 1.162, 6.377], [1.634, 3.505, 11.857], [2.917, 7.122, 7.473], [7.78, 6.366, 11.652], [3.423, 10.391, 20.612], [1.62, 3.366, 20.071], [8.952, 10.163, 20.004], [6.844, 0.267, 24.785], [5.12, 3.492, 18.94], [5.901, 0.01, 17.932], [8.774, 6.044, 23.145], [0.273, 8.247, 17.242], [5.34, 8.238, 15.997], [10.038, 4.003, 22.404], [3.684, 2.499, 17.973], [9.689, 1.208, 18.741], [2.92, 8.658, 19.549], [6.209, 5.372, 18.578], [0.228, 4.038, 18.503], [5.403, 6.665, 20.183], [0.275, 2.39, 21.526], [5.372, 5.844, 23.655], [9.242, 7.535, 20.926], [5.765, 2.223, 21.829], [5.008, 8.026, 18.741], [3.684, 9.435, 23.613], [7.204, 9.501, 19.163], [10.44, 5.961, 21.848], [7.71, 7.622, 22.439], [4.005, 2.421, 20.586], [2.943, 10.228, 18.192], [5.045, 0.717, 15.629], [6.756, 4.845, 24.629], [1.534, 4.469, 17.052], [0.476, 7.545, 22.909], [5.604, 9.886, 23.595], [2.583, 1.45, 19.266], [6.67, 8.306, 20.749], [7.518, 2.71, 22.695], [6.334, 6.059, 21.882], [0.95, 1.819, 18.013], [3.715, 7.588, 21.168], [2.096, 2.507, 22.53], [0.189, 5.655, 19.833], [2.848, 0.579, 22.357], [6.17, 7.914, 23.765], [2.466, 9.204, 15.743], [9.892, 7.319, 18.844], [4.106, 5.05, 19.995], [6.489, 0.299, 21.978], [4.73, 4.131, 22.632], [8.073, 8.019, 18.262], [3.617, 6.575, 24.157], [3.036, 4.116, 21.512], [7.829, 3.176, 15.39], [6.874, 1.243, 16.38], [8.652, 9.301, 23.056], [9.996, 0.835, 22.5], [6.592, 3.425, 13.09], [9.009, 2.431, 24.734], [6.901, 5.867, 16.028], [1.945, 5.67, 22.122], [4.564, 1.321, 23.181], [7.736, 4.456, 17.138], [9.354, 5.599, 17.771], [8.286, 0.96, 23.615], [8.303, 0.38, 17.535], [10.303, 9.407, 21.632], [8.41, 4.086, 23.83], [9.563, 2.752, 19.98], [0.89, 0.7, 20.393], [6.483, 2.656, 20.028], [2.567, 7.703, 22.913], [1.563, 9.634, 22.661], [5.269, 2.329, 12.061], [4.365, 9.751, 16.765], [2.751, 7.563, 17.811], [1.355, 0.141, 13.576], [2.466, 2.053, 15.916], [9.207, 3.027, 17.595], [0.982, 8.412, 20.018], [7.688, 0.294, 14.633], [5.595, 5.775, 13.796], [2.598, 9.136, 11.565], [5.244, 6.572, 16.999], [3.981, 3.492, 13.106], [3.576, 7.046, 11.051], [8.274, 8.041, 15.645], [5.182, 9.395, 13.511], [0.796, 7.466, 13.491]]}, "structure_after_r2SCAN": {"cell_angstrom": [10.5, 10.5, 30.0], "elements": "Si O O Si Si Si Si O O Si Si O Si O O O O O O Si O O Si O O O O Si O Si O Si O O O O O O Si O O O Si O Si O Si Si O Si O Si Si O O Si O O O O O O O Si O Si O O O O O O O O O O Hf O O O O O O Hf Hf O Hf Hf Hf Hf O Hf O O Hf Hf Hf O O O O O O Hf Hf O O O O O O O Hf O O Hf O O O O O Hf O Hf O O O O O O O Hf O Hf O Hf Hf O O O Hf O Hf Hf O Tl Tl O O O Tl O Sc O Sc Tl Tl Tl", "tags": "11100111110010101000110110011010100010101011100001110010100110110111010111121121121111111211121121112122112111212211122121112212122112112111221111111111111111", "positions_angstrom": [[8.218, 0.644, 13.134], [4.662, 5.514, 10.141], [1.93, 6.781, 10.123], [3.596, 3.694, 6.605], [5.059, 10.08, 8.425], [8.874, 5.143, 11.764], [2.018, 7.873, 16.722], [9.351, 10.218, 12.344], [6.826, 0.836, 12.288], [0.405, 6.721, 10.47], [6.963, 6.134, 8.193], [6.933, 4.547, 8.483], [9.347, 9.461, 10.894], [4.485, 0.013, 5.215], [4.072, 5.16, 16.08], [4.47, 0.942, 7.729], [2.93, 5.864, 12.565], [0.477, 1.61, 7.872], [4.698, 9.013, 7.277], [1.615, 8.083, 7.064], [1.818, 6.565, 15.718], [10.065, 6.011, 9.301], [4.222, 6.594, 6.558], [8.814, 4.645, 13.298], [2.052, 1.171, 10.411], [10.227, 4.294, 7.214], [6.672, 10.283, 8.592], [3.176, 10.486, 10.963], [2.011, 4.335, 14.461], [5.058, 1.201, 6.212], [8.507, 3.965, 10.621], [3.952, 9.093, 5.814], [9.829, 10.434, 9.675], [4.401, 7.62, 5.277], [2.312, 8.982, 5.855], [0.42, 6.954, 6.992], [6.673, 2.702, 17.46], [8.428, 6.353, 7.49], [4.646, 4.044, 9.613], [5.656, 6.439, 7.301], [10.392, 5.729, 11.683], [4.059, 3.789, 8.153], [2.667, 4.304, 12.961], [3.703, 3.04, 10.475], [7.515, 3.396, 9.466], [4.502, 2.638, 5.761], [7.608, 0.792, 7.693], [0.862, 3.185, 7.689], [8.03, 2.126, 8.564], [6.962, 7.555, 10.908], [10.333, 8.187, 10.873], [2.071, 2.843, 10.431], [9.959, 5.845, 7.731], [2.048, 3.235, 6.589], [7.83, 8.916, 10.861], [10.395, 0.1, 8.126], [6.857, 7.172, 9.362], [1.39, 3.783, 9.116], [3.802, 5.15, 5.957], [4.218, 9.958, 9.779], [4.035, 0.8, 12.08], [8.996, 0.065, 7.264], [8.994, 2.078, 13.178], [2.469, 5.069, 15.885], [0.916, 9.347, 7.865], [8.149, 3.277, 13.877], [6.024, 3.087, 10.175], [5.519, 7.752, 11.541], [6.688, 1.162, 6.377], [1.667, 3.507, 11.867], [2.917, 7.122, 7.473], [7.806, 6.349, 11.629], [3.81, 10.078, 20.735], [1.992, 3.095, 20.195], [9.365, 9.888, 20.096], [7.231, -0.038, 24.909], [5.506, 3.212, 19.091], [6.268, -0.316, 18.032], [9.161, 5.738, 23.269], [0.575, 8.094, 17.426], [5.574, 7.96, 16.074], [10.425, 3.698, 22.528], [4.051, 2.256, 18.103], [10.061, 0.943, 18.804], [3.291, 8.373, 19.671], [6.527, 5.101, 18.677], [0.545, 3.774, 18.614], [5.767, 6.382, 20.31], [0.658, 2.09, 21.648], [5.758, 5.539, 23.778], [9.615, 7.242, 21.058], [6.146, 1.935, 21.973], [5.268, 7.702, 18.855], [4.071, 9.13, 23.737], [7.594, 9.26, 19.33], [10.827, 5.654, 21.977], [8.097, 7.317, 22.563], [4.381, 2.11, 20.712], [3.285, 9.969, 18.33], [5.335, 0.489, 15.8], [7.143, 4.54, 24.753], [1.785, 4.268, 17.098], [0.863, 7.239, 23.033], [5.991, 9.581, 23.718], [2.942, 1.191, 19.398], [7.04, 8.013, 20.85], [7.905, 2.405, 22.819], [6.703, 5.769, 21.992], [1.319, 1.592, 18.104], [4.088, 7.292, 21.29], [2.483, 2.202, 22.654], [0.536, 5.376, 19.945], [3.235, 0.273, 22.481], [6.556, 7.609, 23.889], [2.711, 9.059, 15.847], [10.236, 7.06, 18.996], [4.489, 4.747, 20.151], [6.876, -0.006, 22.102], [5.117, 3.825, 22.756], [8.407, 7.766, 18.42], [4.004, 6.27, 24.281], [3.412, 3.81, 21.654], [8.152, 3.082, 15.46], [7.191, 1.0, 16.508], [9.039, 8.996, 23.18], [10.383, 0.53, 22.624], [6.638, 3.29, 13.284], [9.396, 2.126, 24.858], [7.1, 5.638, 16.148], [2.332, 5.364, 22.246], [4.951, 1.016, 23.305], [8.043, 4.253, 17.234], [9.668, 5.364, 17.886], [8.673, 0.654, 23.739], [8.647, 0.14, 17.626], [10.697, 9.102, 21.786], [8.797, 3.781, 23.954], [9.963, 2.459, 20.08], [1.303, 0.425, 20.515], [6.868, 2.372, 20.167], [2.954, 7.397, 23.036], [1.95, 9.328, 22.785], [5.364, 2.295, 12.105], [4.681, 9.49, 16.913], [3.074, 7.357, 17.842], [1.478, 0.14, 13.856], [2.97, 1.979, 16.037], [9.502, 2.78, 17.725], [1.358, 8.102, 20.153], [7.91, 0.209, 14.664], [5.698, 5.722, 13.922], [2.657, 9.117, 11.61], [5.421, 6.307, 17.116], [4.053, 3.481, 13.067], [3.616, 7.048, 11.095], [8.45, 7.795, 15.84], [5.282, 9.363, 13.592], [0.966, 7.43, 13.553]]}, "run_times": ["melt and quench of 2 cells with the learned potential PET-MAD, 64 runs (158 atoms): 2,250 to 5,019 s each on 4 vCPUs (AMD EPYC, Intel Xeon).", "r²SCAN relaxation, 125 runs (158 atoms): 89 to 966 s each on 16 vCPUs (AMD EPYC, Intel Xeon).", "HSE06 single point, 4 runs (158 atoms): 521 to 695 s each on 16 vCPUs (AMD EPYC, Intel Xeon)."]}